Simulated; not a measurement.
{"formula": "Sr2Pt3AuSn4", "space_group": "P-4m2", "property": "Mössbauer parameters", "of": {"nucleus": "197Au"}, "method": {"name": "r²SCAN", "program": "dft", "known_error": "Those of linear gold(I) were 11 to 38% too small, and those of square-planar gold(III) up to 1.9 mm/s off, most of all where the measured one is near zero."}, "notes": ["Spin–orbit coupling is left out, which can move the gradients at and beside Pt, Au and Sn. In our tests it moved some heavy elements' by next to nothing, and Bi's in Bi₂Se₃ by over half.", "The line was fitted to shifts from −1.47 to +2.45 mm/s, so one outside that range may be further off."], "values": {"sites": {"Au": {"isomer_shift_mm_per_s": null, "quadrupole_splitting_mm_per_s": 0.35, "Vzz_1e21_V_per_m2": 3.29, "asymmetry": 0, "Vzz_axis": "along c"}}}, "structure": {"cell": {"a": 4.706, "c": 10.65}, "sites": [["Sr", "2g", 0, 0.5, 0.2452], ["Pt", "1a", 0, 0, 0], ["Pt", "2g", 0, 0.5, 0.6231], ["Au", "1b", 0.5, 0.5, 0], ["Sn", "1c", 0.5, 0.5, 0.5], ["Sn", "1d", 0, 0, 0.5], ["Sn", "2g", 0, 0.5, 0.8715]], "relaxed_in": "r²SCAN", "starting_structure": "a calculated one from the Alexandria database"}, "ground_state": {"method": "r²SCAN", "program": "dft", "energy_above_hull_meV_per_atom": 13, "magnetic_order": "none"}, "notes_on_the_results": {"notes": ["The parameters are for atoms at rest. Velocities are for the γ ray of 77.3 keV. The splitting has the sign of eQVzz, for the ground level's tabulated quadrupole moment Q of +547 mb (Stone, IAEA, INDC(NDS)-0833, 2021).", "At Au the isomer shift comes out as +3.08 mm/s.", "By Löwdin's projections in the DFT code, Au's d orbitals hold 9.64 electrons, and dxy + dx²−y² − (dxz + dyz)/2 − dz² is 0.00, with z along the axis of Vzz. These counts move charge from anions to cations, so they compare only between sites with like neighbours, and to about 0.03 electron. A positive imbalance makes Vzz more positive, but uneven p orbitals, which aren't counted, often outweigh it.", "The isomer shift is against a source in Pt, from the density at the nucleus by a straight line that is fitted to the measured shifts of 12 sites. It misses those by nearly a fifth of their range, so the shift isn't given as a value."]}, "run_times": {"this_property": ["r²SCAN single point with electric field gradients (10 atoms, 1,620 k-points): 94 s on 4 vCPUs (Intel Xeon).", "r²SCAN single point with electric field gradients on a coarser k-mesh as a check (10 atoms, 768 k-points): 1.8 min on 4 vCPUs (Intel Xeon).", "r²SCAN single point (10 atoms, 384 k-points): 46 s on 4 vCPUs (AMD EPYC).", "Together these used 16 vCPU-minutes."]}}